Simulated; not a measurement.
{"formula": "Cu2InAlS4", "space_group": "I-42m", "property": "point defect", "of": {"defect": "In on Cu's site"}, "method": {"name": "HSE06 supercell at one k-point, with the atoms held where r²SCAN left them after a search in PBEsol, and corrected for its size", "program": "VASP 6.6.1, with our DFT code for the band gap and the permittivities, and pydefect 0.10.1 for the correction", "known_error": "This sort of defect wasn't checked systematically, but donors' levels deeper than 0.1 eV were 0.3 eV from measured ones on average, and anion vacancies' 0.5 eV."}, "notes": ["Charges from +2 to 0 were calculated, in a supercell of 48 atoms whose images lie 10.1 Å apart. There, at one mean-value k-point, away from Γ, VASP relaxed seven defect structures with PBEsol, and then, with r²SCAN, the best at each charge that the defect held. A relaxation stops, often at its first step in the second functional, once it is predicted to gain under 4 meV more in the first or 8 meV in the second, and that gain is counted. One that runs out of steps may have up to 50 meV left. The size correction (after Kumagai and Oba) uses a static permittivity of 8.7 to 9.8 by axis.", "Only the nearest neighbours are listed, so longer bonds may be left out.", "The remaining notes are on the crystal's structure and ground state.", "r²SCAN puts Cu's and Ag's filled d levels too high, so such a compound's gap is typically 0.6 to 1.1 eV too narrow, and can close."], "caution": "Some of these results are doubtful; see the notes after them.", "structure": {"cell": {"a": 5.416, "c": 10.739}, "sites": [["Cu", "4d", 0, 0.5, 0.25], ["In", "2a", 0, 0, 0], ["Al", "2b", 0, 0, 0.5], ["S", "8i", 0.2325, 0.2325, 0.3689]], "relaxed_in": "r²SCAN", "starting_structure": "a calculated one from the Alexandria database"}, "values": {"host_band_gap_eV": 1.76, "stable_charges": null, "transition_levels": [{"charges": "+2/0", "above_valence_band_eV": null, "below_conduction_band_eV": null}]}, "ground_state": {"method": "r²SCAN", "program": "our DFT code", "energy_above_hull_meV_per_atom": 4, "magnetic_order": "none"}, "notes_on_the_results": {"notes": ["VASP then ran HSE06 on four of the defect's structures and on the perfect cell, with the atoms held. Those are the states that were stable in r²SCAN or might become so, and the hybrid hasn't tested any other charge. The valence-band top is the perfect cell's highest level, moved by r²SCAN's step from its k-point to the true top, and the gap of 1.8 eV is HSE06's by our DFT code.", "As the Fermi level rises through the gap, the defect's charge seems to go from +2 to 0. (+2/0) isn't settled: at a charge of +1, the study in r²SCAN, with self-interaction taken out, traps its electron, and the hybrid binds it less than that study does, and by under 0.6 eV if at all, on a structure from that study. Whatever that state's energy, the charges +2 and 0 cross 1.37 eV above the valence-band top and 0.39 eV below the conduction-band bottom. The charge of 0 may not be stable at all, since the state at a charge of +1 may lie lower. No negative state was found to be stable in the gap.", "Counting from the valence-band top, the study from r²SCAN's energies, in the same gap, has (+2/+1) at 1.17 eV; (+1/0) unsettled at 1.56 eV. That study's energy at a charge of +1 isn't plain r²SCAN's, whose self-interaction tends to spread a carrier. The trapped electron's energy is taken from its orbital, as calculated in the same structure without that carrier. Not all of that study's levels are settled.", "At a charge of +2, it has 4 S at 2.48 Å, where Cu had 4 S at 2.31 Å. At a charge of 0, it has 4 S at 2.56 to 2.89 Å and 1 In at 2.84 Å, where Cu had 4 S at 2.31 Å, and lies 0.8 Å off the site.", "With self-interaction taken out, the study in r²SCAN traps an electron 0.59 eV from the conduction-band bottom, at a charge of +1. Methods can differ by half an eV or more on such a carrier, even on one structure.", "No run was made at a negative charge, since the search stops where PBEsol shows no level of the defect's own for more electrons, so such a state isn't ruled out.", "These further numbers aren't settled. A state at a charge of +1 isn't counted, since a carrier is bound less than in r²SCAN with its self-interaction taken out. If it is counted, then by HSE06's own states, at +2, +1 and 0, the metastable (+2/+1) lies 0.29 eV below the conduction-band bottom."]}, "run_times": {"this_property": ["Our DFT code, r²SCAN single point (8 atoms, 75 k-points): 8 s on 4 vCPUs (AMD EPYC).", "Our DFT code, HSE06 single point with band energies (8 atoms, 5×5×5 k-mesh, bands at 1 k-point): 44 s on 16 vCPUs (AMD EPYC).", "Our DFT code, r²SCAN single point with band energies (8 atoms, 147 k-points, bands at 4 k-points): 9 s on 4 vCPUs (AMD EPYC).", "Our DFT code, r²SCAN DFPT Γ-point phonons, permittivity and Born charges with their ground state (8 atoms, 147 k-points, 9×9×9 k-mesh for the density and further k-points of its own for the field's response): 49 s on 16 vCPUs (AMD EPYC).", "pydefect, finite-size charge corrections, 15 runs: 2 to 3 s each on 4 vCPUs, summing to 33 s.", "Its runs, timed or not, include those on the perfect crystal, and the semilocal search for the defect's structures."]}}